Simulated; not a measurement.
{"formula": "RuAsP", "space_group": "Pmn2_1", "property": "Seebeck coefficient against doping and temperature", "of": {"carriers": "holes"}, "method": {"name": "Boltzmann equation at a constant relaxation time, on r²SCAN's bands with spin–orbit coupling", "program": "The DFT code and BoltzTraP2 26.3.1", "known_error": "In our tests on 18 doped crystals with gaps under 1 eV in r²SCAN, it missed 76 measured coefficients by 24 μV/K in the median, and nine in ten by under 100."}, "notes": ["BoltzTraP2 interpolated the bands from 397 k-points that symmetry leaves distinct, and misses further points near the edges by about 1 meV.", "The undoped values hang on the gap, and the coefficient above all on the assumption that electrons and holes have the same relaxation time. At 300 K they hold only for a perfect crystal, since a real one's defects can outnumber so few carriers.", "Each mass is that of one parabolic band with as many holes and the same conductivity or Seebeck coefficient. Those are of the holes alone, and count the undoped crystal's own among them.", "The values without an axis are for grains of all orientations side by side.", "While one sign of carrier conducts, the coefficient depends on how the relaxation time changes with energy, and not on its length. The second set of values has scattering in proportion to the density of states, which in doped crystals missed measurements by more, nearly always falling short, and sometimes had the wrong sign.", "Doping only moves the Fermi level in the static crystal's bands, which is crude at 10²¹ per cm³. Phonon drag and polarons are left out, and whether the crystal can be so doped or so heated isn't calculated."], "caution": "Some of these results are doubtful; see the notes after them.", "values": {"net_doping_per_cm3": [1e+18, 1e+19, 1e+20, 1e+21], "seebeck_coefficient_microvolt_per_K": {"300 K": [528, 335, 174, 78], "600 K": [196, 457, 290, 139], "900 K": [6, 153, 342, 183]}, "seebeck_coefficient_with_scattering_by_density_of_states_microvolt_per_K": {"300 K": [430, 238, 90, 24], "600 K": [67, 334, 177, 54], "900 K": [-120, -8, 218, 88]}, "seebeck_coefficient_by_axis_microvolt_per_K": {"a": {"300 K": [534, 341, 183, 78], "600 K": [42, 452, 298, 141], "900 K": [-122, 28, 336, 186]}, "b": {"300 K": [531, 338, 177, 86], "600 K": [431, 480, 302, 152], "900 K": [240, 342, 368, 198]}, "c": {"300 K": [521, 328, 166, 68], "600 K": [111, 433, 271, 119], "900 K": [-71, 71, 311, 157]}}, "conductivity_over_relaxation_time_1e18_per_ohm_m_s": {"300 K": [0.033, 0.33, 3.2, 33], "600 K": [0.087, 0.33, 3.2, 31], "900 K": [0.77, 0.81, 3.0, 27]}, "conductivity_over_relaxation_time_by_axis_1e18_per_ohm_m_s": {"a": {"300 K": [0.02, 0.2, 2.0, 24], "600 K": [0.071, 0.22, 2.1, 22], "900 K": [0.72, 0.69, 2.1, 19]}, "b": {"300 K": [0.039, 0.39, 3.9, 43], "600 K": [0.086, 0.41, 4.0, 42], "900 K": [0.69, 0.85, 4.0, 38]}, "c": {"300 K": [0.039, 0.39, 3.8, 33], "600 K": [0.11, 0.36, 3.4, 29], "900 K": [0.9, 0.89, 2.9, 24]}}, "undoped_seebeck_coefficient_microvolt_per_K": {"300 K": -78, "600 K": -16, "900 K": -11}, "undoped_seebeck_coefficient_with_scattering_by_density_of_states_microvolt_per_K": {"300 K": -71, "600 K": -112, "900 K": -131}, "undoped_seebeck_coefficient_by_axis_microvolt_per_K": {"a": {"300 K": -343, "600 K": -174, "900 K": -137}, "b": {"300 K": 444, "600 K": 286, "900 K": 225}, "c": {"300 K": -195, "600 K": -100, "900 K": -87}}, "undoped_conductivity_over_relaxation_time_1e18_per_ohm_m_s": {"300 K": 0.00028, "600 K": 0.083, "900 K": 0.77}, "undoped_conductivity_over_relaxation_time_by_axis_1e18_per_ohm_m_s": {"a": {"300 K": 0.00024, "600 K": 0.075, "900 K": 0.73}, "b": {"300 K": 0.00021, "600 K": 0.068, "900 K": 0.68}, "c": {"300 K": 0.00039, "600 K": 0.11, "900 K": 0.91}}, "undoped_carriers_of_each_sign_per_cm3": {"300 K": 3900000000000000.0, "600 K": 1.2e+18, "900 K": 1.2e+19}, "fermi_level_below_the_valence_band_top_eV": {"300 K": [-0.08, -0.02, 0.06, 0.21], "600 K": [-0.21, -0.12, 0.01, 0.18], "900 K": [-0.24, -0.21, -0.07, 0.14]}, "conductivity_mass_in_electron_masses": {"300 K": [0.86, 0.86, 0.87, 0.85], "600 K": [0.88, 0.88, 0.88, 0.92], "900 K": [0.96, 0.96, 0.97, 1.0]}, "seebeck_mass_in_electron_masses": {"300 K": [1.3, 1.3, 1.6, 2.7], "600 K": [2.0, 2.1, 2.2, 2.7], "900 K": [2.5, 2.5, 2.5, 2.8]}, "highest_power_factor_over_relaxation_time_1e10_W_per_m_K2_s": {"300 K": 20, "600 K": 59, "900 K": 91}, "doping_at_that_power_factor_per_cm3": {"300 K": 1e+21, "600 K": 1e+21, "900 K": 1e+21}, "seebeck_coefficient_at_that_power_factor_microvolt_per_K": {"300 K": 78, "600 K": 139, "900 K": 183}, "with_a_coefficient_of_at_least_100_microvolt_per_K": {"highest_power_factor_over_relaxation_time_1e10_W_per_m_K2_s": {"300 K": 18}, "doping_at_that_power_factor_per_cm3": {"300 K": 5e+20}, "seebeck_coefficient_at_that_power_factor_microvolt_per_K": {"300 K": 101}}, "gap_of_these_bands_eV": 0.46}, "structure": {"cell": {"a": 2.946, "b": 6.063, "c": 5.273}, "sites": [["Ru", "2a", 0, 0.236, 0], ["As", "2a", 0, 0.6229, 0.1542], ["P", "2a", 0, 0.8838, 0.8204]], "relaxed_in": "r²SCAN", "starting_structure": "a calculated one from the Open Quantum Materials Database"}, "ground_state": {"method": "r²SCAN", "program": "dft", "energy_above_hull_meV_per_atom": 6, "magnetic_order": "none"}, "notes_on_the_results": {"notes": ["The undoped crystal's own electrons and holes change the coefficient by 10 μV/K or more up to 10¹⁹ per cm³ at 600 K and up to 10²⁰ at 900 K, and the second set's often at heavier doping and lower temperature too. Those values hang on the gap, and on giving electrons and holes the same relaxation time. r²SCAN usually makes a gap too narrow. HSE06 gives these bands a gap of 0.95 eV.", "The bands have a gap of 0.46 eV, against a gap of 0.50 eV without spin–orbit coupling.", "Within 0.3 eV of their top, the valence bands have maxima at a point near k = (0.18, 0.5, 0) (2 valleys, in one spin–orbit branch), at a point near k = (0.19, 0.5, 0) (2 valleys, in one spin–orbit branch, 0.05 eV lower), at a point near k = (0.15, 0.5, 0.5) (2 valleys, 0.10 eV lower), at the zone-boundary point k = (0.5, 0.5, 0) (one valley, 0.13 eV lower) and further off at other points. Here k is in the reciprocal axes of the conventional cell. Valleys with a barrier of under 15 meV between them count as one. Where the coupling parts the spins, a valley that is named for a point may lie beside it.", "The highest power factor is sought among the dopings of 10¹⁷ to 10²¹ per cm³ that give the coefficient the carriers' own sign, and leave the Fermi level within 0.5 eV of the gap. At 300, 600 and 900 K it is still rising at one of those limits. At 300 K its coefficient is under 100 μV/K in size, so the carriers' own conduction of heat would leave a poor thermoelectric.", "The remaining notes are on the crystal's structure and ground state.", "In r²SCAN, a gap as narrow as this crystal's is often half the real one, or less."]}, "run_times": {"this_property": ["r²SCAN+SOC single point with band energies, 3 runs (6 atoms, 200 k-points): from 8 s (bands at 120 k-points) to 36 s (bands at 84 k-points) on 16 vCPUs, summing to 55 s.", "BoltzTraP2, band interpolation and Boltzmann transport (6 atoms, 12 bands, 397 irreducible k-points): 8 s on 4 vCPUs (Intel Xeon).", "BoltzTraP2, band interpolation and search for valleys (6 atoms, 12 bands, 397 irreducible k-points): 5 s on 4 vCPUs (Intel Xeon).", "Together these used 16 vCPU-minutes."]}}